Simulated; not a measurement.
{"formula": "EuPdIn2", "space_group": "Cmcm", "property": "electric field gradients and quadrupole couplings", "method": {"name": "r²SCAN", "program": "our DFT code", "known_error": "In our tests on 74 crystals, none a known magnet or with a U, 83 quadrupole couplings lay typically 10% from the measured ones, but small ones can be far off, and in four salts with nearly degenerate d orbitals Fe's Mössbauer splittings were mostly 1.6 to 3 times too large."}, "notes": ["The gradients are for atoms at rest. Vzz is the tensor's principal value of largest size. A coupling is the size of eQVzz/h, for the isotope's tabulated quadrupole moment Q (Stone, IAEA, INDC(NDS)-0833, 2021).", "Spin–orbit coupling is left out, which can move the gradients at and beside Eu and In. In our tests it moved some heavy elements' by next to nothing, and Bi's in Bi₂Se₃ by over half.", "The gradient at Pd is what is left of large parts that cancel. In our repeats of gradients over 0.3 × 10²¹ V/m² that passed our other checks, our DFT code's and VASP's sizes differed by over a quarter at 3 of 36 sites of Pd and 12 of 55 of Pt.", "We haven't compared a gradient at Eu with measurement, so the known error doesn't cover it.", "The gradients are those of the magnetic state, whose order, uneven filling of the orbitals or slight distortion can give a site a gradient or an asymmetry that the structure's symmetry forbids. Where it makes a site's atoms differ, the largest is given. An NQR line leaves out the hyperfine field of that order, which would split it.", "The remaining notes are on the crystal's structure and ground state.", "r²SCAN puts Eu's filled 4f levels too high, which narrows the gap of a compound of divalent Eu or closes it, and its volume can be 5% too small.", "r²SCAN can choose the wrong magnetic order in a metal."], "caution": "Some of these results are doubtful; see the notes after them.", "values": {"sites": {"Eu": {"Vzz_1e21_V_per_m2": 9.47, "asymmetry": 0.4, "isotope": "151Eu", "quadrupole_coupling_size_MHz": 207, "highest_NQR_line_MHz": 60.2}, "Pd": {"Vzz_1e21_V_per_m2": 7.93, "asymmetry": 0.39, "isotope": "105Pd", "quadrupole_coupling_size_MHz": 127, "highest_NQR_line_MHz": 37.0}, "In": {"Vzz_1e21_V_per_m2": 7.68, "asymmetry": 0.41, "Vzz_axis": "along b", "isotope": "115In", "quadrupole_coupling_size_MHz": 143, "highest_NQR_line_MHz": 23.6}}}, "structure": {"cell": {"a": 4.555, "b": 10.58, "c": 7.827}, "sites": [["Eu", "4c", 0, 0.0653, 0.25], ["Pd", "4c", 0, 0.7836, 0.25], ["In", "8f", 0, 0.3533, 0.053]], "relaxed_in": "r²SCAN", "starting_structure": "a calculated one from the Materials Project"}, "ground_state": {"method": "r²SCAN", "program": "our DFT code", "energy_above_hull_meV_per_atom": 0, "magnetic_order": "ferromagnetic"}, "notes_on_the_results": {"notes": ["By Löwdin's projections, In's p orbital along the axis of Vzz holds 0.66 electrons, and the two across it 0.73 each on average. These counts move charge from anions to cations, so they compare only between sites with like neighbours, and to about 0.03 electron. In our tests an imbalance of under 0.2 electron followed the gradient poorly.", "At Eu and Pd, a coarser mesh of k-points may change the gradient by up to a quarter, or by 0.04 × 10²¹ V/m² where it is small.", "The remaining notes are on the crystal's structure and ground state.", "Learned potentials relaxed some other structures of this formula and put them higher, and DFT didn't calculate them, so one may still be lower."]}, "run_times": {"this_property": ["Our DFT code, r²SCAN single point with electric field gradients, 2 runs (8 atoms, spin-polarised): 57 s (960 k-points) and 1.9 min (2,240 k-points) on 16 vCPUs (AMD EPYC).", "Our DFT code, r²SCAN single point (8 atoms, 1,024 k-points, spin-polarised): 62 s on 16 vCPUs (AMD EPYC).", "Together these used 63 vCPU-minutes."]}}